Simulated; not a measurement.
{"formula": "Cs3PmV2O8", "space_group": "P-3m1", "property": "band gap", "method": {"name": "HSE06, without phonons or spin–orbit coupling", "program": "our DFT code"}, "notes": ["HSE06's band edges were sought on its k-mesh, at points where the ground state's bands lie at or near their edges, and where its own levels pointed to a narrower gap. So a place that symmetry doesn't fix is usually taken from those bands, and is only rough.", "Real 4f levels can lie within the gap, and absorb light below it.", "Coordinates of k are in the reciprocal axes of the conventional cell.", "The remaining notes are on the crystal's structure and ground state.", "Pm is calculated as trivalent, with its 4f electrons held in the core, so their moment and levels are left out. Its PAW file is pslibrary's, regenerated with an added f projector that was set by agreement with VASP."], "values": {"band_gap_eV": 4.93, "gap_type": "indirect", "valence_top_at": "near k = (0.29, 0, 0.22)", "conduction_bottom_at": "Γ", "least_direct_gap_eV": 5.04, "least_direct_gap_at": "near k = (0, 0, 0.17)"}, "structure": {"cell": {"a": 6.185, "c": 8.344}, "sites": [["Cs", "1a", 0, 0, 0], ["Cs", "2d", "1/3", "2/3", 0.2765], ["Pm", "1b", 0, 0, 0.5], ["V", "2d", "1/3", "2/3", 0.7288], ["O", "2d", "1/3", "2/3", 0.9272], ["O", "6i", 0.1798, 0.8202, 0.6618]], "relaxed_in": "r²SCAN", "starting_structure": "a calculated one from the Alexandria database"}, "ground_state": {"method": "r²SCAN", "program": "our DFT code", "energy_above_hull_meV_per_atom": 0, "band_gap_eV": 3.79, "magnetic_order_without_4f_moments": "none"}, "notes_on_the_results": {"on_the_method": {"known_error": "In our tests on 35 oxides of early transition metals to which it gave over 4 eV, HSE06's gap was always wider than the measured one, mostly an edge of absorption, by 1.0 eV on average."}}, "run_times": {"this_property": ["Our DFT code, HSE06 single point with band energies (14 atoms, 18 k-points, bands at 4 k-points): 78 s on 16 vCPUs (Intel Xeon)."]}}